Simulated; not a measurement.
{"formula": "SrZrTe4", "space_group": "Cmcm", "property": "optical response and colour of a metal", "method": {"name": "r²SCAN+rVV10", "program": "dft", "known_error": "In our tests on 21 metals, its reflectance near 633 nm missed the measured one by 4 percentage points in the median, but by 19 to 28 in copper, TiN and AuAl₂, and in an earlier test by 38 in VN."}, "notes": ["The spectrum is that of independent particles, without local fields or spin–orbit coupling. The free electrons' damping isn't calculated, but taken as 0.1 eV. The transitions between bands are smeared by 0.1 eV, and their lifetimes, which would smooth peaks and dips, are left out.", "A reflectance is a flat surface's at normal incidence, and the colour is that of its mirror reflection in daylight. They and ε are means over polarisations. The film is free-standing and has that mean ε, and the sunlight is AM1.5G. The sphere is far smaller than the wavelength, and a value for a range is a mean over photon energy. The dip is the lowest clear local minimum from 390 to 750 nm, and its place is only rough.", "The lowest plasmon is taken as the first energy at which ε₁ rises through zero with an ε₂ under 2, or under 5 if that zero is sharp. The strongest peak of energy loss can lie far higher. Over 8 eV ε₁ often grazes zero, so the plasmon can be many eV wide, and another zero could have counted. Its energy hasn't been tested against measurement."], "caution": "Some of these results are doubtful; see the notes after them.", "structure": {"cell": {"a": 5.679, "b": 23.68, "c": 5.883}, "sites": [["Sr", "4c", 0, 0.1311, 0.25], ["Zr", "4c", 0, 0.4182, 0.25], ["Te", "4c", 0, 0.5456, 0.25], ["Te", "4c", 0, 0.9332, 0.25], ["Te", "8f", 0, 0.3102, 0.0078]], "relaxed_in": "r²SCAN+rVV10", "starting_structure": "a calculated one from the Open Quantum Materials Database"}, "values": {"unscreened_plasma_energy_of_free_electrons_eV": 2.56, "least_unscreened_plasma_energy_over_polarisations_eV": 0.98, "polarisation_of_plasmon_and_onset": "along c", "lowest_plasmon_eV": 15.26, "interband_onset_eV": null, "reflectance_percent": {"450 nm": 38, "550 nm": 41, "633 nm": 36, "650 nm": 38}, "permittivity_at_633_nm": {"ε1": 6.2, "ε2": 8.7}, "dip_in_reflectance": {"wavelength_nm": 620, "reflectance_percent": 36}, "interband_ε2": {"0.5 eV": 18, "0.75 eV": 12, "1 eV": 9.3, "1.25 eV": 7.8, "1.5 eV": 9.2, "2 eV": 8.6, "3 eV": 6.6, "5 eV": 8.4}, "colour_CIELAB": {"L*": 70, "a*": -7, "b*": 2, "C*": 7}, "sunlight_absorbed_by_an_opaque_piece_percent": 58, "daylight_through_a_10_nm_film_percent": 38, "width_of_hyperbolic_range_eV": 0.25, "absorption_of_a_small_sphere_in_water_um2_per_um3": {"400 to 700 nm": 18, "700 to 1350 nm": 4.9}, "mean_interband_ε2_from_800_to_2500_nm": 11}, "ground_state": {"method": "r²SCAN+rVV10", "program": "dft", "energy_above_hull_meV_per_atom": 116, "magnetic_order": "none"}, "notes_on_the_results": {"notes": ["The free electrons' plasma energy is 2.56 eV (1.0 along a, 1.0 along b and 4.2 along c). The plasmon is given for light polarised along c, where the crystal conducts best. That polarisation's ε₁ first rises through zero at 1.91 eV, but with an ε₂ of 8.4 that is too damped to count as a plasmon. The lowest zero that is sharp, or has little loss, is the plasmon at 15.26 eV.", "Up to 8 eV, the mean ε₂ of the transitions between bands has local peaks of 12 at 2.4 eV, 7.8 at 3.6 eV and 8.3 at 5.0 eV. For light polarised along c, the ε₂ of the transitions between bands is already over 1 at 0.3 eV, the lowest energy that is looked at, so no onset is given. A clear window, in which it stays under 1 just above the plasmon, is looked for only where the plasmon lies under 5 eV.", "At 633 nm, depending on the polarisation, it reflects 38% along a, 33% along b and 38% along c, a contrast of 5 points.", "Between 0.5 and 5 eV, a small sphere of it in water absorbs with its most prominent peak at 2.96 eV, where its cross-section for each volume is 30 μm² per μm³ and ε is 0.18 + 6.1i for the polarisation that absorbs most. By 5 eV that cross-section has risen further, to 44. The sphere's plasmon needs ε₁ near −3.5 and a small ε₂.", "From 0.36 eV to 0.61 eV the crystal is hyperbolic: ε₁ is negative for one polarisation and positive for another, and in both larger in size than ε₂. The loss matters least at 0.39 eV, where ε is 7.1 + 5.1i along a, 2.2 + 6.1i along b and −112 + 85i along c. Its lower end is set by the positive ε₁, and just beyond it ε is 5.6 + 6.1i along a. Its upper end is set by the negative ε₁, and just beyond it ε is −45 + 45i along c.", "Local fields would change ε most for light polarised perpendicular to its layers. Its free electrons move almost only along one direction. Such a metal often opens a gap by a Peierls distortion, which needs a larger cell or less symmetry than the relaxation allows."]}, "run_times": {"this_property": ["r²SCAN+rVV10 single point with independent-particle optics (12 atoms, 160 k-points, 80-point k-mesh for the optics, 214 bands, k·p interpolation between the k-points): 98 s on 16 vCPUs (Intel Xeon)."]}}